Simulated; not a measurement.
{"formula": "CmAtBr2", "space_group": "C2/m", "property": "band gap", "method": {"name": "HSE06, without phonons or spin–orbit coupling, but for the values that name the coupling", "program": "dft", "known_error": "We have no test on such magnets, and in our tests on four magnetic dioxides of actinides HSE06 missed the measured gap by 0.3 eV on average."}, "notes": ["That is with the moments along c, and is only an estimate, since a magnet's band edges may be other states in the two methods.", "Coordinates of k are in the reciprocal axes of the conventional cell.", "The remaining notes are on the crystal's structure and ground state.", "Nearly all the compounds of At and Cm from which the hull is built are copies of like elements' compounds, so a missing competing phase is likelier than usual.", "Spin–orbit coupling, left out unless a result names it, is strong in At. In our r²SCAN tests it raised four astatides' formation energies by 0.2 eV per At atom, lowered KAtF₄'s by as much, and narrowed the astatides' gaps by up to 0.9 eV.", "r²SCAN+rVV10 can choose the wrong magnetic order, or give one to a crystal that really has none."], "values": {"band_gap_eV": 3.85, "gap_type": "indirect", "valence_top_at": "Γ", "conduction_bottom_at": "zone-boundary point k = (0, 1, 0)", "least_direct_gap_eV": 4.18, "least_direct_gap_at": "zone-boundary point k = (0, 1, 0)", "band_gap_with_spin_orbit_eV": 3.08}, "structure": {"cell": {"a": 7.19, "b": 13.418, "c": 6.893, "beta": 104.36}, "sites": [["Cm", "4g", 0, 0.1673, 0], ["At", "4i", 0.235, 0, 0.2816], ["Br", "8j", 0.2678, 0.1836, 0.7572]], "relaxed_in": "r²SCAN+rVV10", "starting_structure": "a guess, made by putting other elements into another crystal's structure, with its cell estimated from like compounds, by learned potentials and a fit to DFT's volumes"}, "ground_state": {"method": "r²SCAN+rVV10", "program": "dft", "energy_above_hull_meV_per_atom": 41, "band_gap_eV": 2.83, "band_gap_with_spin_orbit_eV": 2.06, "magnetic_order": "antiferromagnetic"}, "notes_on_the_results": {"notes": ["The gap with spin–orbit coupling is HSE06's, less the 0.77 eV that the coupling takes from the gap in r²SCAN+rVV10 on this structure."]}, "run_times": {"this_property": ["HSE06 single point with band energies (8 atoms, 3×3×3 k-mesh, bands at 7 k-points, spin-polarised): 7.2 min on 16 vCPUs (Intel Xeon)."]}}